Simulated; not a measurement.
{"formula": "Fe2IrI8", "space_group": "Cm", "property": "electric field gradients and quadrupole couplings", "method": {"name": "r²SCAN+U+rVV10 (U = 2.5 eV on Fe)", "program": "dft", "known_error": "These runs use the DFT code's usual PAW data, as the ground state did."}, "notes": ["The gradients are for atoms at rest. Vzz is the tensor's principal value of largest size. A coupling is the size of eQVzz/h, for the isotope's tabulated quadrupole moment Q (Stone, IAEA, INDC(NDS)-0833, 2021). A site's number counts its element's sites in the structure's order.", "Spin–orbit coupling is left out, which can move the gradients at and beside Ir and I. In our tests it moved some heavy elements' by next to nothing, and Bi's in Bi₂Se₃ by over half.", "The gradients are those of the magnetic state, whose order, uneven filling of the orbitals or slight distortion can give a site a gradient or an asymmetry that the structure's symmetry forbids. Where it makes a site's atoms differ, the largest is given. An NQR line leaves out the hyperfine field of that order, which would split it.", "The remaining notes are on the crystal's structure and ground state.", "In our tests on five chlorides and bromides, the gap in r²SCAN with a U was up to 1.5 eV too narrow.", "With spin–orbit coupling a gap in r²SCAN+U+rVV10 is usually too narrow, so it needn't be nearer the real one than the gap without.", "r²SCAN+U+rVV10 can choose the wrong magnetic order, or give one to a crystal that really has none.", "With a U, an order of the d orbitals can distort a crystal far more than it really does."], "caution": "Some of these results are doubtful; see the notes after them.", "values": {"sites": {"Fe1": {"Vzz_1e21_V_per_m2": 3.45, "asymmetry": 0.56}, "Fe2": {"Vzz_1e21_V_per_m2": 16.8, "asymmetry": 0.69}, "Ir": {"Vzz_1e21_V_per_m2": -1.17, "asymmetry": 0.95, "Vzz_axis": "along b", "isotope": "191Ir", "quadrupole_coupling_size_MHz": 23.1, "highest_NQR_line_MHz": 13.2}, "I1": {"Vzz_1e21_V_per_m2": 61.1, "asymmetry": 0.63, "isotope": "127I", "quadrupole_coupling_size_MHz": 1017, "highest_NQR_line_MHz": 286}, "I2": {"Vzz_1e21_V_per_m2": 25.1, "asymmetry": 0.38, "isotope": "127I", "quadrupole_coupling_size_MHz": 417, "highest_NQR_line_MHz": 122}, "I3": {"Vzz_1e21_V_per_m2": 29.9, "asymmetry": 0.14, "isotope": "127I", "quadrupole_coupling_size_MHz": 498, "highest_NQR_line_MHz": 149}, "I4": {"Vzz_1e21_V_per_m2": 49.9, "asymmetry": 1.0, "isotope": "127I", "quadrupole_coupling_size_MHz": 829, "highest_NQR_line_MHz": 220}, "I5": {"Vzz_1e21_V_per_m2": -47.6, "asymmetry": 0.63, "isotope": "127I", "quadrupole_coupling_size_MHz": 792, "highest_NQR_line_MHz": 223}, "I6": {"Vzz_1e21_V_per_m2": 59.2, "asymmetry": 0.69, "isotope": "127I", "quadrupole_coupling_size_MHz": 984, "highest_NQR_line_MHz": 274}}}, "structure": {"cell": {"a": 14.385, "b": 8.201, "c": 6.791, "beta": 90.17}, "sites": [["Fe", "2a", 0, 0, 0], ["Fe", "2a", 0.3257, 0, 0.161], ["Ir", "2a", 0.1551, 0, 0.5831], ["I", "2a", 0.3193, 0, 0.7728], ["I", "2a", 0.4979, 0, 0.2557], ["I", "2a", 0.8301, 0, 0.9147], ["I", "2a", 0.9932, 0, 0.3844], ["I", "4b", 0.0867, 0.2352, 0.8206], ["I", "4b", 0.2274, 0.23, 0.3487]], "relaxed_in": "r²SCAN+U+rVV10 (U = 2.5 eV on Fe)", "starting_structure": "a calculated one from the Alexandria database"}, "ground_state": {"method": "r²SCAN+U+rVV10", "program": "dft", "energy_above_hull_meV_per_atom": 105, "magnetic_order": "antiferromagnetic"}, "notes_on_the_results": {"notes": ["By Löwdin's projections in the DFT code, Ir's d orbitals hold 8.02 electrons, and dxy + dx²−y² − (dxz + dyz)/2 − dz² is +0.01, with z along the axis of Vzz. These counts move charge from anions to cations, so they compare only between sites with like neighbours, and to about 0.03 electron. A positive imbalance makes Vzz more positive, but uneven p orbitals, which aren't counted, often outweigh it.", "The gradient at Ir is less sure than the known error says.", "Where the asymmetry is near 1, Vzz's sign and axis say little.", "The remaining notes are on the crystal's structure and ground state.", "The crystal's relaxation began in space group C2/m with 11 atoms in the primitive cell, and didn't keep that symmetry.", "The electrons with a U may settle in several states, and this is the lowest that a search found in this cell.", "The ground state's band edges weren't searched for again with spin–orbit coupling, so its gap with that may be too wide."]}, "run_times": {"this_property": ["r²SCAN+U+rVV10 single point with electric field gradients (22 atoms, 48 k-points, spin-polarised): 2.5 min on 16 vCPUs (Intel Xeon).", "r²SCAN+U+rVV10 single point (22 atoms, 48 k-points, spin-polarised): 4.0 min on 16 vCPUs (Intel Xeon).", "Together these used 1.7 vCPU-hours."]}}